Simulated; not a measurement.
{"formula": "W5Ge3", "space_group": "I4/mcm", "property": "lattice thermal conductivity", "of": {"temperature_K": 300}, "method": {"name": "the phonons' Boltzmann equation with three-phonon, four-phonon and isotope scattering but none by electrons, and wave-like tunnelling between branches, on forces from r²SCAN", "program": "The DFT code, phono3py 4.13 and FourPhonon 1.3, with our own scripts for the force constants", "known_error": "In our test on six metals, against the lattice's part in published calculations that have the electrons' scattering, three came within 15% and three were about 2 to 4 times too high, and four carbides and nitrides that we checked for their high values were 4 to 9 times too high."}, "notes": ["The conductivity is a mean over directions, for the perfect lattice as it is at 0 K, whether or not that survives to this temperature.", "The force constants were fitted to the forces in 68 randomly displaced supercells, without the long-range forces of Born charges, which need a gap.", "In r²SCAN the crystal has no gap, or one of under 0.1 eV. Heat that electrons carry, which is most of a good metal's, is left out, and so is their scattering of phonons. In our test, InAs, InSb and black phosphorus, whose calculated gaps are under 0.1 eV, came within 13% of their measured conductivities. Cu, TiC and θ-TaN came within 15% of the lattice's part in published calculations that have that scattering, but W was 4 times as high. Al was about 2 to 3.5 times as high as published even without it. TiN, HfN, TaC and NbC, which were checked for their high values, were 4 to 9 times as high as published lattice parts.", "The strongest bonds set the cubic forces' share, which says little of a loosely held atom.", "The carriers' medians are weighted by the heat that each mode carries, and that of the free path needn't be the product of the other two. These medians follow whichever modes still carry the heat, so more scattering can raise them.", "Branches are counted from the lowest at each wavevector.", "The phonons' mesh has 450 wavevectors, and a listed mode's share of the heat is that of all its equivalent wavevectors together. The modes nearest Γ also stand for the longer waves that the mesh misses, so their shares, and those of the lowest frequencies, depend on the mesh.", "Tunnelling between branches is in the conductivity, and is left out of the shares of the heat and of the medians. Tunnelling isn't calculated again for any figure in grains, with one isotope or without four-phonon scattering.", "The grains' walls are taken to scatter every phonon.", "The heat capacity and the diffusivity too are the vibrations' alone.", "The supercells' electrons are smeared by 0.2 eV, which weakens any anomaly that comes from the Fermi surface.", "Wavevectors q are in the reciprocal axes of the conventional cell.", "The values leave out spin–orbit coupling."], "caution": "The crystal's structure or ground state is in some doubt; see the notes after the results.", "values": {"conductivity_W_per_m_K": 4.4, "conductivity_by_axis_W_per_m_K": {"a": 4.1, "b": 4.1, "c": 5.2}, "isotopically_pure_conductivity_W_per_m_K": 4.7, "conductivity_in_100_nm_grains_W_per_m_K": 3.3, "lattice_thermal_diffusivity_mm2_per_s": 1.7, "isochoric_heat_capacity_MJ_per_m3_K": 2.59, "heat_carriers": {"median_free_path_nm": 23, "median_speed_km_per_s": 2.3, "median_lifetime_ps": 11, "percent_of_heat_capacity_that_carries_half_the_heat": 1.2}, "frequency_below_which_heat_is_carried_cm-1": {"50%": 59, "90%": 192}, "percent_of_heat_by_frequency_cm-1": {"0 to 25": 7, "25 to 50": 35, "50 to 75": 18, "75 to 100": 9, "100 to 125": 11, "125 to 150": 5, "150 to 175": 2, "175 to 200": 3, "200 to 225": 5, "over 225": 4}, "percent_of_heat_by_branch": {"1": 16, "2": 15, "3": 27, "4": 3, "5": 3, "6": 1, "7 to 48": 36}, "modes_that_carry_the_most_heat": [{"branch": 3, "at": "q = (1/5, 0, 0)", "equivalent_wavevectors": 4, "frequency_cm-1": 34, "speed_km_per_s": 4.9, "lifetime_ps": 48, "percent_of_heat": 7.4}, {"branch": 3, "at": "q = (1/5, 0, 1/9)", "equivalent_wavevectors": 8, "frequency_cm-1": 48, "speed_km_per_s": 4.4, "lifetime_ps": 25, "percent_of_heat": 5.5}, {"branch": 3, "at": "q = (1/5, 1/5, 1/9)", "equivalent_wavevectors": 8, "frequency_cm-1": 58, "speed_km_per_s": 4.2, "lifetime_ps": 20, "percent_of_heat": 3.5}, {"branch": 3, "at": "q = (1/5, 1/5, 0)", "equivalent_wavevectors": 4, "frequency_cm-1": 49, "speed_km_per_s": 4.8, "lifetime_ps": 23, "percent_of_heat": 3.0}, {"branch": 1, "at": "q = (1/5, 0, 1/9)", "equivalent_wavevectors": 8, "frequency_cm-1": 25, "speed_km_per_s": 2.4, "lifetime_ps": 28, "percent_of_heat": 2.0}, {"branch": 2, "at": "q = (1/5, 0, 0)", "equivalent_wavevectors": 4, "frequency_cm-1": 18, "speed_km_per_s": 2.6, "lifetime_ps": 41, "percent_of_heat": 1.9}, {"branch": 1, "at": "q = (1/5, 0, 0)", "equivalent_wavevectors": 4, "frequency_cm-1": 16, "speed_km_per_s": 2.3, "lifetime_ps": 50, "percent_of_heat": 1.7}, {"branch": 3, "at": "q = (0, 0, 1/9)", "equivalent_wavevectors": 2, "frequency_cm-1": 36, "speed_km_per_s": 4.5, "lifetime_ps": 22, "percent_of_heat": 1.6}], "heat_capacity_weighted_anharmonic_linewidth_percent_of_frequency": 1.5, "cubic_forces_at_classical_thermal_displacements_percent_of_harmonic": 13, "four_phonon_percent_of_heat_carrying_phonons_scattering": 6, "tunnelling_percent_of_conductivity": 6}, "structure": {"cell": {"a": 9.822, "c": 5.012}, "sites": [["W", "4b", 0, 0.5, 0.25], ["W", "16k", 0.075, 0.2303, 0], ["Ge", "4a", 0, 0, 0.25], ["Ge", "8h", 0.1695, 0.6695, 0]], "relaxed_in": "r²SCAN", "starting_structure": "a calculated one from the Materials Project"}, "ground_state": {"method": "r²SCAN", "program": "dft", "energy_above_hull_meV_per_atom": 225, "magnetic_order": "none"}, "notes_on_the_results": {"notes": ["The conductivity would be 7% higher without four-phonon scattering, and 1% lower in the relaxation-time approximation.", "Our own correction for the longest sound waves, which phono3py's mesh samples poorly, gives 12% of the conductivity.", "A separate calculation of its harmonic spectrum, by frozen waves, found no imaginary mode at its own wavevectors.", "The remaining notes are on the crystal's structure and ground state.", "Learned potentials relaxed some other structures of this formula and put them higher, and DFT didn't calculate them, so one may still be lower."]}, "run_times": {"this_property": ["Drawing of randomly displaced supercells: 2 s on 4 vCPUs (AMD EPYC).", "r²SCAN single point, 72 runs: from 25 s (48 atoms, 3×3×3 k-mesh) to 4.1 min (80 atoms, 4×4×4 k-mesh) on 16 vCPUs, summing to 85 min.", "phono3py and FourPhonon, phonon Boltzmann transport with three-phonon scattering and randomly sampled four-phonon processes, after a fit of force constants to given forces (16 atoms, 450 three-phonon q-points): 3.0 min on 16 vCPUs (AMD EPYC).", "Together these used 24 vCPU-hours."]}}